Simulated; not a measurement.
{"material": "amorphous Ga₂₆Ge₂₅Se₄₉", "nominal_atomic_percent": {"Ga": 26.0, "Ge": 25.0, "Se": 49.0}, "how_its_cells_were_made": "A learned potential (a NEP) cooled 6 melts of about 100 atoms (starting temperature 1200 K) at 0.7 K/ps, under 0.3 GPa, and another, PET-MAD, annealed them. VASP, in r²SCAN+rVV10 without spin, then relaxed each glass's atoms and volume at 0 K. The melts were cooled under a load, which was chosen to bring six trial glasses near their measured densities. So fast a quench leaves more disorder than a real glass has, and the composition may really crystallise or unmix.", "cells": 6, "density": {"method": "The volume that VASP's r²SCAN+rVV10 gave after the learned potential's quench.", "known_error": "It was about 4% under the measured density in 32 chalcogenide glasses and films.", "g_per_cm3": 4.87}, "thermal_conductivity": {"method": "Calculated by the harmonic theory of Allen and Feldman, in r²SCAN+rVV10 without spin, by our plane-wave PAW DFT code. That relaxed each cell's atoms again at its volume, to 0.003 eV/Å, and found its force constants by perturbation theory, at 420 eV and Γ. They were interpolated to 4×4×4 wavevectors, with the long-ranged forces of the Born charges. Those forces are left out in cell 6, where the filled and empty levels at that k-point, which may be a defect's, lie within 0.5 eV, and the levels there are smeared by 0.05 eV. A mode's diffusivity sums its couplings to the others by the heat flux, and we gave that sum's delta function a Gaussian's standard deviation of 0.47 to 0.49 meV, which is four spacings of the lower half of the modes. The modes have Bose–Einstein statistics, and the structure is frozen at every temperature. Anharmonicity, the long free paths of sound waves, any electrons' heat and a film's interfaces are left out.", "known_error": "It usually reads low, and it failed its check on changes. For about 35 chalcogenide glasses and films at room temperature, it gave a median of about 0.75 of the measured value, and 0.6 to 1.15 for eight in ten. Most bulk selenides read about 0.7, as did Ge₂Sb₂Te₅, the best-measured film, while one laboratory's films and two Te-rich glasses mostly read high. It followed the changes among bulk Ge–Ga–Se glasses, but among like tellurides it did worse than assuming none. Other temperatures are unchecked, and many such glasses soften or crystallise below 600 K.", "numerical_tests": "In tests on about ten chalcogenide cells, another k-point moved the value at 300 K by up to 4%, and the recommended 500 eV by about 1% at most. Leaving out the Born charges' forces lowered it by 2 to 6%. VASP's force constants, with our own sum, gave 7% more in one cell. Twice the atoms moved GeSe₂'s by −1 ± 3%.", "at_300_k_w_per_m_k": 0.242, "its_standard_error_over_the_cells": 0.003, "by_cell_at_300_k_w_per_m_k": {"1": 0.252, "2": 0.245, "3": 0.244, "4": 0.243, "5": 0.235, "6": 0.235}, "thermal_diffusivity_at_300_k_mm2_per_s": 0.158, "by_temperature_w_per_m_k": {"100 K": 0.207, "150 K": 0.227, "200 K": 0.235, "250 K": 0.24, "300 K": 0.242, "400 K": 0.245, "500 K": 0.246, "600 K": 0.247}}, "minimum_thermal_conductivity": {"method": "Cahill and Pohl's formula, for comparison, with the speeds of sound from Voigt's averages of VASP's r²SCAN+rVV10 elastic constants. For those a learned potential proposed how the ions follow a strain.", "known_error": "It reads high. For about 35 chalcogenides, the value at 300 K was a median 1.3 times the measured one, and 1.1 to 2.1 for eight in ten. Such cells' Young's moduli average about 14% under the measured ones, so the speeds are probably a little low.", "longitudinal_and_transverse_speeds_km_per_s": [3.3, 1.86], "at_300_k_w_per_m_k": 0.44, "at_high_temperature_w_per_m_k": 0.45}, "thermodynamics": {"method": "Our harmonic sums over the same r²SCAN+rVV10 modes of our DFT code, at constant volume.", "known_error": "They weren't checked against measurements. They leave out anharmonicity, expansion, the glass transition and the configurational entropy.", "heat_capacity_j_per_g_k": {"100 K": 0.226, "150 K": 0.274, "200 K": 0.296, "250 K": 0.308, "300 K": 0.315, "400 K": 0.323, "500 K": 0.326, "600 K": 0.328}, "vibrational_entropy_at_300_k_j_per_k_and_mole_of_atoms": 38.2, "zero_point_energy_mev_per_atom": 27.9}, "vibrations": {"method": "Our sums over the same harmonic r²SCAN+rVV10 modes and Allen–Feldman diffusivities of our DFT code, with the cells pooled. A participation ratio is 1 where all atoms share a mode's energy equally.", "known_error": "They weren't checked against measurements. In four cells of various glasses, VASP's wavenumbers agreed within about 5 cm⁻¹ (root mean square). So small a cell describes the lowest band poorly, and overstates a localised mode's participation ratio.", "columns": ["per cent of the modes", "their mean diffusivity in mm²/s", "per cent of the conductivity at 300 K", "their mean participation ratio at Γ", "per cent of the infrared intensity at Γ, by the Born charges of cells 1, 2, 3, 4 and 5"], "by_wavenumber_per_cm": {"0 to 20": [0.5, 1.438, 5.2, 0.09, 0.0], "20 to 40": [4.5, 0.452, 13.5, 0.4, 0.6], "40 to 60": [8.8, 0.306, 17.9, 0.49, 1.7], "60 to 80": [11.4, 0.249, 18.7, 0.52, 2.6], "80 to 100": [11.4, 0.195, 14.7, 0.52, 3.6], "100 to 120": [8.1, 0.146, 7.7, 0.46, 4.4], "120 to 140": [4.3, 0.099, 2.7, 0.32, 3.9], "140 to 160": [4.9, 0.083, 2.6, 0.26, 5.7], "160 to 180": [6.5, 0.087, 3.6, 0.3, 9.1], "180 to 200": [7.6, 0.074, 3.5, 0.3, 10.9], "200 to 220": [7.1, 0.062, 2.7, 0.28, 14.5], "220 to 240": [7.6, 0.063, 2.9, 0.27, 15.3], "240 to 260": [7.6, 0.057, 2.6, 0.24, 14.2], "260 to 280": [5.8, 0.041, 1.4, 0.16, 8.8], "280 to 300": [3.2, 0.015, 0.3, 0.08, 3.6], "300 to 320": [0.7, 0.005, 0.0, 0.04, 0.9], "320 to 340": [0.1, 0.002, 0.0, 0.02, 0.2]}}, "dielectric_response": {"method": "Perturbation theory in r²SCAN+rVV10 by our DFT code, on one shifted k-point, with the ions' part from the harmonic modes at Γ. One soft mode can dominate that part in a cell, so these are medians over cells 1, 2, 3, 4 and 5.", "known_error": "These weren't checked against measurements, and defect levels in a quenched cell's gap can inflate them. In 99 chalcogenide cells the electronic constant was a median 6% above that of a method in VASP, and the static one 9%. In cells 1, 2, 3 and 4, the program warned that the k-points may be too few for this response.", "electronic_dielectric_constant": 10.2, "static_dielectric_constant": 16.8, "mean_born_charges_e": {"Ga": 2.48, "Ge": 1.42, "Se": -2.04}}, "run_times": ["r²SCAN+rVV10 relaxation, perturbation theory with a field and Allen–Feldman sums in our DFT code, 5 runs (100 atoms): 2,714 to 3,322 s each on 16 vCPUs (AMD EPYC).", "r²SCAN+rVV10 relaxation, perturbation theory and Allen–Feldman sums in our DFT code (100 atoms): 3,487 s on 16 vCPUs (AMD EPYC)."]}